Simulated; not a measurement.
{"formula": "Ba2SrNbO6", "space_group": "P2_1/c", "property": "magnetic ground state among collinear orders", "method": {"name": "r²SCAN", "program": "dft", "known_error": "On oxides and halides that come out as metals without a U in our tests, it told rightly whether a magnet has a net moment or is an antiferromagnet in 25 of 44, and gave moments to 32 of 38 that have no magnetic order. Its competing phases and elements may have used any of our builds. Put on one zero, their energies agreed within 0.13 meV per atom in nine of ten, but about one magnetic run in fifty ended in another state."}, "notes": ["The moments are spins alone, and a site's is that within a sphere whose radius is about 0.4 of its atom's shortest bond.", "A label such as O1 counts that element's sites, in the structure's order.", "r²SCAN can give a metal moments that are too large, or that the real one lacks, and can choose the wrong order."], "caution": "Some of these results are doubtful; see the notes after them.", "structure": {"cell": {"a": 6.128, "b": 6.188, "c": 10.579, "beta": 125.05}, "sites": [["Ba", "4e", 0.2586, 0.0324, 0.7489], ["Sr", "2a", 0, 0, 0], ["Nb", "2d", 0.5, 0, 0.5], ["O", "4e", 0.1991, 0.0246, 0.2776], ["O", "4e", 0.2842, 0.6938, 0.0383], ["O", "4e", 0.3561, 0.2453, 0.0464]], "relaxed_in": "r²SCAN", "starting_structure": "a calculated one from the Alexandria database"}, "values": {"magnetic_order": "ferromagnetic", "kind_of_order_is_decided_in_this_method": false, "net_moment_μB_per_formula_unit": 1.0, "magnetisation_T": 0.071, "site_moments_μB": {"Nb": -0.03, "O1": 0.19, "O2": 0.11, "O3": 0.2}, "spin_polarisation_at_fermi_level_percent": -100, "whole_band_gap_of_the_insulating_spin_eV": 4.35, "list_of_orders": [{"order": "parallel spins", "energy_meV_per_magnetic_atom": 0}, {"order": "spins opposed in all of the O1–O3 pairs at 3.39 Å and all at 3.57 Å", "energy_meV_per_magnetic_atom": 2.7}, {"order": "spins opposed in all of the O1–O3 pairs at 3.39 Å and none at 3.57 Å", "energy_meV_per_magnetic_atom": 3.4}, {"order": "spins opposed in none of the O1–O3 pairs at 3.39 Å and all at 3.57 Å", "energy_meV_per_magnetic_atom": 3.7}]}, "ground_state": {"method": "r²SCAN", "program": "dft", "energy_above_hull_meV_per_atom": 90}, "notes_on_the_results": {"notes": ["By their coarse meshes of k-points, the list's energies can be several meV off.", "The polarisation is averaged over about 0.1 eV, and is negative since it favours the minority spin.", "The magnetic order is undecided, since the lowest states are too close to rank with confidence. One of them has opposed spins and no net moment, and the values are for another.", "This is the lowest state found from 54 collinear starts. The list's distances and energies, per O, are from rougher runs with fewer k-points, on the structure relaxed from parallel spins. With the full k-points, and relaxed only where that promised a gain, the best other state lies 2.7 meV per O higher. The list leaves out the state without moments, which lies at +18.1.", "It is a half-metal, with its gap in the majority spin. The crystal's carriers and moments are those of holes in its anions' p bands. A functional without exact exchange spreads such holes too far, and so can a hybrid on the same symmetric structure. A real crystal would probably trap them, on single anions or in bonds between two, and not be a magnetic metal."]}}